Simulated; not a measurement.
{"formula": "Ag2HgSnTe2S2", "space_group": "C2", "property": "point defect", "of": {"defect": "Te vacancy"}, "method": {"name": "DD-RSH-CAM supercell at one k-point, with the atoms held where r²SCAN+rVV10 left them after a search in PBEsol, and corrected for its size", "program": "VASP 6.6.1, with our DFT code for the band gap and the permittivities, and pydefect 0.10.1 for the correction", "known_error": "Seven anion vacancies' levels were 0.2 eV from measured ones on average."}, "notes": ["Those differ slightly, which adds to the error of any difference between the runs, and can by itself fail a check.", "The remaining notes are on the crystal's structure and ground state.", "The ground state's two gaps alone don't show whether spin–orbit coupling has inverted the bands.", "r²SCAN+rVV10 puts Cu's and Ag's filled d levels too high, so such a compound's gap is typically 0.6 to 1.1 eV too narrow, and can close."], "caution": "Some of these results are doubtful; see the notes after them.", "structure": {"cell": {"a": 13.695, "b": 6.025, "c": 6.037, "beta": 115.1}, "sites": [["Ag", "4c", 0.247, 0, 0.3164], ["Hg", "2a", 0, 0.5451, 0], ["Sn", "2b", 0, 0.0584, 0.5], ["Te", "4c", 0.1405, 0.7852, 0.8666], ["S", "4c", 0.1143, 0.2687, 0.3588]], "relaxed_in": "r²SCAN+rVV10", "starting_structure": "a calculated one from the Open Quantum Materials Database"}, "values": {"host_band_gap_eV": 0.78, "stable_charges": [0], "further_charges_may_be_stable": true, "transition_levels": []}, "ground_state": {"method": "r²SCAN+rVV10", "program": "our DFT code", "energy_above_hull_meV_per_atom": 59, "magnetic_order": "none"}, "notes_on_the_results": {"notes": ["Charges from +2 to 0 were calculated, in a supercell of 48 atoms whose images lie 11.4 Å apart. There, at one mean-value k-point, away from Γ, VASP relaxed six defect structures with PBEsol, and then, with r²SCAN+rVV10, the best at each charge that the defect held. A relaxation stops, often at its first step in the second functional, once it is predicted to gain under 4 meV more in the first or 8 meV in the second, and that gain is counted. One that runs out of steps may have up to 50 meV left. The size correction (after Kumagai and Oba) uses a static permittivity of 13.5 to 17.2 by axis, from our DFT code's perturbation theory with r²SCAN. That functional gives this crystal a direct gap of only 0.26 eV, so the permittivity is a rough one, from a coarse k-mesh that avoids the points of high symmetry.", "VASP then ran DD-RSH-CAM on one of the defect's structures and on the perfect cell, with the atoms held. Those are the states that were stable in r²SCAN or might become so, and the hybrid hasn't tested any other charge. The valence-band top is the perfect cell's highest level, moved by r²SCAN's step from its k-point to the true top, and the gap of 0.8 eV is DD-RSH-CAM's by our DFT code. These values leave out spin–orbit coupling, which narrows the ground state's gap by 0.07 eV. DD-RSH-CAM's share of exact exchange falls from 100% at short range to 9% at long range, which is the inverse of the crystal's electronic permittivity, and is half way between at 0.4 Å.", "The defect is neutral at every Fermi level, with no level found in the gap. No positive state was found to be stable in the gap. No negative state was found to be stable in the gap.", "Counting from the valence-band top, the study from r²SCAN+rVV10's energies, in HSE06's gap of 0.7 eV, has no level in the gap.", "At a charge of 0, its nearest Sn (at first 2.77 Å away) moves about 0.7 Å inwards, its nearest Hg (at first 2.79 Å away) moves about 0.8 Å outwards, and its 2 nearest Ag (at first 2.80 to 2.83 Å away) move by 0.1 to 0.6 Å outwards.", "No run was made at a negative charge, since the search stops where PBEsol shows no level of the defect's own for more electrons, so such a state isn't ruled out."]}, "run_times": {"this_property": ["Our DFT code, r²SCAN DFPT permittivity and Born charges with their ground state (8 atoms, 200 k-points, 600-point k-mesh for the density and further k-points of its own for the field's response): 2.8 min on 16 vCPUs (AMD EPYC).", "Our DFT code, RPA@r²SCAN dielectric matrix at one q-point with its ground state (8 atoms, 4 k-points, 941 empty bands, 150 eV screening cutoff): 23 s on 16 vCPUs (AMD EPYC).", "Our DFT code, DD-RSH-CAM single point, 2 runs (8 atoms, 75 k-points): 97 s to 3.0 min each on 16 vCPUs.", "Our DFT code, DD-RSH-CAM's screened stand-in single point with band energies, 2 runs (8 atoms, 75 k-points): 3.3 min (bands at 2 k-points) and 3.5 min (bands at 5 k-points) on 16 vCPUs (Intel Xeon).", "Our DFT code, r²SCAN single point, 2 runs (8 atoms): 6 s (48 k-points) and 18 s (200 k-points) on 4 vCPUs (AMD EPYC).", "Our DFT code, r²SCAN single point with band energies (8 atoms, 96 k-points, bands at 194 k-points): 19 s on 16 vCPUs (AMD EPYC).", "Our DFT code, r²SCAN single point with band energies, 3 runs (8 atoms, 96 k-points): from 13 s (bands at 6 k-points) to 19 s (bands at 16 k-points) on 4 vCPUs (AMD EPYC), summing to 48 s.", "Our DFT code, HSE06 single point with band energies, 2 runs (8 atoms, 75 k-points): 2.7 min (bands at 5 k-points) and 2.9 min (bands at 2 k-points) on 16 vCPUs.", "Our DFT code, HSE06 single point (8 atoms, 75 k-points): 60 s on 16 vCPUs (AMD EPYC).", "Our DFT code, r²SCAN single point with band energies (8 atoms, 75 k-points, bands at 4 k-points): 10 s on 4 vCPUs (AMD EPYC 9R45).", "Our DFT code, r²SCAN DFPT permittivity and Born charges with their ground state (8 atoms, 48 k-points): 8.1 min on 4 vCPUs (Intel Xeon 6975P-C).", "Our DFT code, r²SCAN DFPT Γ-point phonons with their ground state (8 atoms, 48 k-points): 46 min on 4 vCPUs (AMD EPYC).", "pydefect, finite-size charge corrections, 4 runs: 2 s each on 4 vCPUs, summing to 8 s.", "Its runs, timed or not, include those on the perfect crystal, and the semilocal search for the defect's structures."]}}